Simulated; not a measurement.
{"formula": "RbCaCeCl6", "space_group": "P-31c", "property": "magnetic ordering temperature, exchange couplings and magnons", "method": {"name": "r²SCAN+U (U = 1 eV on Ce) fit to collinear orders' energies, with a classical Monte Carlo", "program": "The DFT code and UppASD 6.0.2", "known_error": "Our tests had too few crystals with such spins to give its error."}, "notes": ["These values belong to the calculated collinear order, which may well not be the real one, and another order would have others.", "The couplings are from the energies of collinear orders, with the relaxed crystal held. 9 runs were made, in cells of up to 36 atoms. The k-meshes have 8 to 32 points.", "The remaining notes are on the crystal's structure and ground state.", "In our tests on UO₂, CeO₂ and CeF₃, the gap in r²SCAN+U was about 1 to 3 eV too narrow (against the measured gaps in Chen and Kaltsoyannis, J. Phys. Chem. C 126, 11426, 2022; Lukens et al., Chemical Science, 2023; and Itoh et al., Journal of Luminescence, 2009).", "r²SCAN+U can choose the wrong magnetic order, or give one to a crystal that really has none."], "caution": "Some of these results are doubtful; see the notes after them.", "structure": {"cell": {"a": 7.254, "c": 13.885}, "sites": [["Rb", "2b", 0, 0, 0], ["Ca", "2c", "1/3", "2/3", 0.25], ["Ce", "2d", "2/3", "1/3", 0.25], ["Cl", "12i", 0.0034, 0.3734, 0.1394]], "relaxed_in": "r²SCAN+U (U = 1 eV on Ce)", "starting_structure": "a calculated one from the Alexandria database"}, "values": {"curie_temperature_K": null}, "ground_state": {"method": "r²SCAN+U", "program": "dft", "energy_above_hull_meV_per_atom": 29, "magnetic_order": "ferromagnetic", "kind_of_order_is_decided_in_this_method": false}, "notes_on_the_results": {"notes": ["Because of the f moments of Ce, none of the figures below is given as a value.", "They are fitted to E = −Σ J e·e over pairs of unit vectors, so a positive J favours parallel spins. There are 2 couplings, out to 8.1 Å, which take in those of longer bonds. The fit misses the energies by 0.00 meV per spin, where those energies span 0.00 meV per spin. The spins are Ce 1.0 μB, by the orders' net moments. Spin–orbit coupling is left out, and the functional describes the f moments of Ce badly, so what follows may be far from the truth.", "No coupling reaches 0.01 meV, so its spins are as good as free, and there are no values.", "The remaining notes are on the crystal's structure and ground state.", "The magnetic order is undecided, since the lowest states are too close to rank with confidence. The spins lie 7.3 Å or more apart and hardly couple, so they would be paramagnetic at all but the lowest temperatures."]}, "run_times": {"this_property": ["r²SCAN+U single point, 2 runs (18 atoms, 32 k-points, spin-polarised): 95 s to 2.1 min each on 4 vCPUs (Intel Xeon).", "r²SCAN+U single point, 7 runs (36 atoms, spin-polarised): from 34 s (8 k-points) to 1.9 min (12 k-points) on 16 vCPUs (Intel Xeon), summing to 6.8 min.", "Together these used 2.0 vCPU-hours."]}}